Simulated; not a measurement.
{"formula": "SnSe", "space_group": "Pnma", "property": "relaxed structure and ground state", "method": {"name": "r²SCAN", "program": "VASP 6.6.1", "in_general": "The crystal is relaxed with density functional theory in VASP, a plane-wave PAW code, using r²SCAN, a meta-GGA functional, with spin. DFT starts from a learned potential's guess (PET-MAD or PET-OMat) where that lies near the starting structure, and from the starting structure too where the guess goes far. A few collinear magnetic orders are tried wherever a moment survives, and the relaxation keeps the starting symmetry unless such an order lowers it. All this is at 0 K, for perfectly ordered crystals, without zero-point energy, spin–orbit coupling, a Hubbard U or long-range dispersion forces. VASP gives the energies, forces and stresses, and our own optimiser moves the atoms and the cell, with the stress corrected for the finite cutoff."}, "values": {"volume_Å3_per_atom": 28.31, "density_g_per_cm3": 5.8, "formation_energy_eV_per_atom": -0.46, "cohesive_energy_eV_per_atom": 3.33, "band_gap_eV": 1.02, "least_direct_gap_eV": 1.35, "magnetic_order": "none"}, "structure": {"cell": {"a": 11.673, "b": 4.126, "c": 4.702}, "sites": [["Sn", "4c", 0.1197, 0.25, 0.126], ["Se", "4c", 0.3521, 0.25, 0.0131]], "relaxed_in": "r²SCAN", "starting_structure": "a calculated one from the Materials Project", "before_relaxation": {"space_group": "Pnma", "cell": {"a": 11.664, "b": 4.126, "c": 4.701}, "sites": [["Sn", "4c", 0.1188, 0.25, 0.1234], ["Se", "4c", 0.3514, 0.25, 0.0092]]}}, "notes_on_the_results": {"notes": ["Relaxed SnSe: space group Pnma, 8 atoms in the primitive cell, 28.31 Å³ per atom, 5.80 g/cm³", "Neighbours: Sn has 3 Se (1 at 2.76 and 2 at 2.77 Å) [SnSe₃ trigonal pyramid]. Se has 3 Sn (1 at 2.76 and 2 at 2.77 Å). The shortest Sn–Sn distance is 3.67 Å.", "The strongest bonds, judged by their lengths, form layers, and the shortest contact between those is Sn–Se at 3.56 Å.", "Formation energy: −0.460 eV per atom, from grey Sn (space group Fd-3m) and trigonal Se (space group P3_121).", "Cohesive energy: 3.33 eV per atom, from free atoms. The elements' own are Sn 3.22, Se 2.53. These all leave out spin–orbit coupling, which usually lowers a free atom's energy more than a bound one's, and so would probably lower the crystal's cohesive energy by up to about 0.21 eV per atom.", "Magnetism: no moments survive from a start with parallel spins.", "Band gap (r²SCAN): 1.02 eV, indirect, from a point near k = (0, 0, 0.3) to a point near k = (0, 0.34, 0). The least direct gap is 1.35 eV, at a point near k = (0, 0.32, 0). Here k is in the reciprocal axes of the conventional cell."]}, "run_times": {"this_calculation": ["VASP, r²SCAN single point (8 atoms, 24 k-points, spin-polarised, light settings): 1.7 min on 4 vCPUs (AMD EPYC).", "The learned potential PET-OMat, finite-difference Hessian to precondition DFT's relaxation, 2 runs (8 atoms): 10 to 12 s each on 4 vCPUs (AMD EPYC).", "VASP, r²SCAN relaxation (8 atoms, 24 k-points, 4 steps): 4.0 min on 4 vCPUs (AMD EPYC).", "VASP, r²SCAN relaxation (8 atoms, 100 k-points, 4 steps): 5.4 min on 16 vCPUs (AMD EPYC).", "VASP, r²SCAN single point with band energies (8 atoms, 40 k-points, bands at 160 k-points): 7.8 min on 4 vCPUs (AMD EPYC).", "Together these used 2.4 vCPU-hours."]}}